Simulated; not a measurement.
{"formula": "Ge3As2P", "space_group": "C2/m", "property": "one free layer's structure and bands, and the energy to peel it off the crystal", "method": {"name": "r²SCAN+rVV10, with HSE06 for the gap that is marked so", "program": "dft", "known_error": "In our tests its exfoliation energies lay within the wide scatter of measurements for three crystals and 35% under the one measurement for a fourth, the gaps of 11 monolayers were on average a fifth narrower than tunnelling spectra give on a substrate (which itself narrows them), and the ionisation energies of three dichalcogenides were within 0.15 eV of the usual values on a substrate, so that with the narrow gaps their affinities came out 0.4 to 0.6 eV too large, while wide-gap BN's ionisation energy was 1.5 eV too small. Those tests were all without HSE06."}, "notes": ["Here k is in the reciprocal vectors of the layer's cell.", "The layer's values leave out spin–orbit coupling.", "The layer was relaxed with about 14 Å of vacuum between its images, keeping its symmetry, and wasn't tested for distortions or unstable vibrations. Its cell is converged to about 0.3% by its stress, with any steps made between relaxations in fixed cells.", "The space group and the ground state are the bulk crystal's, as are the sizes of the errors in the later notes, though their warnings about the method hold for the layer too."], "caution": "Some of these results are doubtful; see the notes after them.", "structure": {"free_layer": {"layer_group_in_its_standard_setting": "c2/m11", "cell": {"a": 3.703, "b": 10.922, "gamma": 99.76}, "columns": ["element", "x", "y", "height_Å"], "atoms": [["Ge", 0.6828, 0.3657, -1.373], ["Ge", 0.323, 0.6459, -1.076], ["Ge", 0.0542, 0.1084, -0.341], ["Ge", 0.9458, 0.8916, 0.341], ["Ge", 0.677, 0.3541, 1.076], ["Ge", 0.3172, 0.6343, 1.373], ["As", 0.2323, 0.4646, -2.541], ["As", 0.5723, 0.1445, -1.89], ["As", 0.4277, 0.8555, 1.89], ["As", 0.7677, 0.5354, 2.541], ["P", 0.8861, 0.7721, -1.637], ["P", 0.1139, 0.2279, 1.637]], "relaxed_in": "r²SCAN+rVV10"}, "bulk_crystal": {"cell": {"a": 15.874, "b": 3.732, "c": 9.545, "beta": 103.49}, "sites": [["Ge", "4i", 0.0688, 0, 0.0904], ["Ge", "4i", 0.2543, 0, 0.7103], ["Ge", "4i", 0.372, 0, 0.5839], ["As", "4i", 0.3417, 0, 0.9576], ["As", "4i", 0.3476, 0, 0.3211], ["P", "4i", 0.0402, 0, 0.3234]], "relaxed_in": "r²SCAN+rVV10", "starting_structure": "a calculated one from the Open Quantum Materials Database"}}, "values": {"exfoliation_energy_meV_per_Å2": 19.0, "exfoliation_energy_meV_per_atom": 64, "layer_band_gap_eV": 1.78, "layer_gap_is_direct": false, "layer_least_direct_gap_eV": 1.89, "layer_valence_top_at": "k = (0, 0.5)", "layer_conduction_bottom_at": "Γ", "layer_band_gap_hse06_eV": 2.16, "layer_ionisation_energy_eV": 5.56, "layer_electron_affinity_eV": 3.78, "layer_magnetic_order": "none", "layer_thickness_between_outermost_nuclei_Å": 5.08, "layer_strain_when_freed_percent": {"least": -1.2, "greatest": -0.8}, "layer_spacing_in_the_crystal_Å": 6.76, "shortest_contact_between_layers_Å": 3.45}, "ground_state": {"method": "r²SCAN+rVV10", "program": "dft", "energy_above_hull_meV_per_atom": 5, "magnetic_order": "none"}, "notes_on_the_results": {"notes": ["Where the edges lie is less sure than the gap, since other valleys may come close.", "In HSE06, by the DFT code, at the same positions and without spin–orbit coupling, the layer's gap is 2.16 eV, indirect by 0.14 eV. The crystal's gap in HSE06 is 1.09 eV.", "The shortest contact between the crystal's layers is As–As, which may be partly a chemical bond, unlike those in the van der Waals crystals of our tests.", "The remaining notes are on the crystal's structure and ground state.", "At its size, the gap in r²SCAN+rVV10 is typically 20 to 40% too narrow, by our tests, and can be under half the real one."]}, "run_times": {"this_property": ["r²SCAN+rVV10 single point, 10 runs (12 atoms, 162 k-points): 6 to 13 s each on 16 vCPUs (AMD EPYC), summing to 1.8 min.", "r²SCAN+rVV10 single point, 2 runs (12 atoms, cell with vacuum): 17 s (18 k-points) and 20 s (27 k-points) on 4 vCPUs (AMD EPYC).", "r²SCAN+rVV10 relaxation in a fixed cell, 4 runs (12 atoms, 27 k-points, cell with vacuum): from 12 s (5 steps) to 14 s (7 steps) on 16 vCPUs (AMD EPYC), summing to 54 s.", "r²SCAN+rVV10 single point with band energies, 2 runs (12 atoms, 18 k-points, cell with vacuum): 11 s (bands at 26 k-points) and 13 s (bands at 47 k-points) on 16 vCPUs (AMD EPYC).", "HSE06 single point with band energies (12 atoms, 12 k-points, bands at 3 k-points): 42 s on 32 vCPUs (AMD EPYC).", "HSE06 single point with band energies (12 atoms, 60 k-points, bands at 4 k-points): 28 s on 16 vCPUs (AMD EPYC).", "Together these used 82 vCPU-minutes."]}}